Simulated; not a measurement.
{"formula": "Na3InSb2", "space_group": "P2_1/c", "property": "spin–orbit splittings at the band edges", "method": {"name": "r²SCAN with spin–orbit coupling", "program": "dft", "known_error": "In our tests on 11 semiconductors with no atom heavier than tellurium, r²SCAN's split-off energies were typically 5% under the measured ones (in Carrier and Wei, arXiv:cond-mat/0403409), while its gaps are usually too narrow, and its spin splittings have had only one test against measurement (Sakano et al., arXiv:1205.3005)."}, "notes": ["The bands, and so the gap, were made self-consistent with spin–orbit coupling, with no atom moved.", "The crystal has an inversion, which with time reversal keeps every level twofold, so no band's spins are split.", "Coordinates of k are in the reciprocal axes of the conventional cell.", "The remaining notes are on the crystal's structure and ground state.", "Without spin–orbit coupling, a narrow gap in r²SCAN+rVV10 of a compound of Sb, Te, Hg or Tl can be too wide as well as too narrow.", "With spin–orbit coupling a gap in r²SCAN+rVV10 is usually too narrow, so it needn't be nearer the real one than the gap without."], "caution": "Some of these results are doubtful; see the notes after them.", "structure": {"cell": {"a": 10.286, "b": 7.907, "c": 16.587, "beta": 92.92}, "sites": [["Na", "4e", 0.0626, 0.0104, 0.3935], ["Na", "4e", 0.1163, 0.1527, 0.047], ["Na", "4e", 0.1769, 0.5126, 0.3628], ["Na", "4e", 0.3131, 0.0294, 0.6473], ["Na", "4e", 0.3708, 0.1531, 0.2974], ["Na", "4e", 0.4295, 0.5313, 0.6081], ["In", "4e", 0.1399, 0.6471, 0.7079], ["In", "4e", 0.375, 0.6379, 0.9573], ["Sb", "4e", 0.093, 0.2201, 0.2261], ["Sb", "4e", 0.1496, 0.7388, 0.538], ["Sb", "4e", 0.3716, 0.2287, 0.4773], ["Sb", "4e", 0.3803, 0.7428, 0.7908]], "relaxed_in": "r²SCAN+rVV10", "starting_structure": "a measured one from the Crystallography Open Database"}, "values": {"r²SCAN_gap_without_the_coupling_eV": 0.7, "r²SCAN_gap_with_the_coupling_eV": 0.55, "valence_top_at": "Γ", "conduction_bottom_at": "near k = (0, 0.4, 0)", "valence_spin_splitting_meV": 0, "valence_spin_splitting_coefficient_α_eV_Å": 0, "conduction_spin_splitting_meV": 0, "conduction_spin_splitting_coefficient_α_eV_Å": 0}, "ground_state": {"method": "r²SCAN+rVV10", "program": "dft", "energy_above_hull_meV_per_atom": 0, "magnetic_order": "none"}, "notes_on_the_results": {"notes": ["Without the coupling, the valence edge at Γ has three levels within 283 meV. With it, the second pair of levels there lies 176 meV lower than the first, and the third 387 meV lower. The closest fit to one threefold level has a split-off energy of 218 meV. That doesn't count as a value, since without the coupling another level lies only 72 meV beyond them, and may be among those pairs.", "Without the coupling, the conduction edge isn't a threefold level that lies clear of the other bands, so it gets no split-off energy.", "The remaining notes are on the crystal's structure and ground state.", "The ground state's band edges weren't searched for again with spin–orbit coupling, so its gap with that may be too wide."]}, "run_times": {"this_property": ["r²SCAN single point, 2 runs (48 atoms): 14 s (8 k-points) and 58 s (36 k-points) on 16 vCPUs (Intel Xeon).", "r²SCAN single point with band energies, 3 runs (48 atoms, 18 k-points): from 34 s (bands at 50 k-points) to 69 s (bands at 31 k-points) on 16 vCPUs, summing to 2.6 min.", "r²SCAN+SOC single point with band energies (48 atoms, 18 k-points, with a search for the band edges over many further k-points): 2.7 min on 16 vCPUs (Intel Xeon).", "Together these used 1.8 vCPU-hours."]}}